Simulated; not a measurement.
{"series": "H₂ splitting across In–O in amorphous films", "what_changes": "the film", "about": "These values are gathered from the members' own records, and the series may have further members that aren't given here. A pair of members is compared in the methods that have both. The methods disagree on it if two put it in opposite orders, each by more than any stated margin, and it's otherwise too close to tell if one is within that margin. Signs are counted likewise. A percentage is null where the mean size is within the margin. Agreement between methods doesn't show that they're right.", "quantities": [{"quantity": "the lowest energy of reaction, in eV", "methods_and_checks": ["Plane-wave PAW DFT in VASP 6.6.1, at Γ, in periodic amorphous cells with no surface, which a learned potential quenched or annealed and DFT relaxed. The learned potential PET-MAD searched the bonds, and r²SCAN+rVV10 repeated a few. The other methods are single points at its structures. A molecule H–Y splits across a bond M–X, to give M–Y and X–H. It reacts, with no second one to help it, and energies have no zero-point term. A top is a path's highest saddle, and its barrier counts from the lowest minimum found before it, inside the film. A lowest value is among the few bonds that DFT repeated, and a typical one is a mean over about three near the potential's median. Energies over the free gas include the strain of making room in a cell of fixed volume, which a surface would spare, and which can outweigh the bonds' own energies in a dense film or for a large molecule. At a metal, Y usually ends among several cations, of which M is only one and needn't be the nearest, so a film's different bonds can give much the same products. In a silicate X may have no second Si, so that the reaction there cuts no bridge between two Si. These reactions missed our thin check against measurements: the lowest energies of reaction were about 1.1 eV (530%) too low, the measured ones lay between our lowest and typical ones, and one of three orders was wrong. In small molecules all four functionals put such tops about 0.2 eV (15%) under CCSD(T)'s, so their agreement doesn't bound the error. A typical value is also unsure by about 0.2 eV (11 to 27%), from the choice of bonds. In films with a metal, a harder search moved values by up to 0.4 eV (about half their size), and a large molecule's typical ones by far more."], "members": [{"member": "amorphous InGaZnO₄", "note": "DFT gave no such value at any bond that was chosen for it, so it may be too high. H₂ might instead reduce the cations, with both H on O, which wasn't searched, and may end far lower. With the gas taken from the path's start, the film relaxes to a form 0.21 eV over its first, so energies over the bare film may be too high by as much, and the barrier off by as much.", "r²SCAN+rVV10": -0.14, "r²SCAN": 0.0, "rev-vdW-DF2": 0.0, "PBE0-D3(BJ)": -0.14}, {"member": "amorphous In₂O₃", "note": "H₂ might instead reduce the cations, with both H on O, which wasn't searched, and may end far lower. M and X stay bonded.", "r²SCAN": -0.32, "rev-vdW-DF2": -0.34, "PBE0-D3(BJ)": -0.59}]}, {"quantity": "a typical top over the free gas, in eV", "methods_and_checks": ["Plane-wave PAW DFT in VASP 6.6.1, at Γ, in periodic amorphous cells with no surface, which a learned potential quenched or annealed and DFT relaxed. The learned potential PET-MAD searched the bonds, and r²SCAN+rVV10 repeated a few. The other methods are single points at its structures. A molecule H–Y splits across a bond M–X, to give M–Y and X–H. It reacts, with no second one to help it, and energies have no zero-point term. A top is a path's highest saddle, and its barrier counts from the lowest minimum found before it, inside the film. A lowest value is among the few bonds that DFT repeated, and a typical one is a mean over about three near the potential's median. Energies over the free gas include the strain of making room in a cell of fixed volume, which a surface would spare, and which can outweigh the bonds' own energies in a dense film or for a large molecule. At a metal, Y usually ends among several cations, of which M is only one and needn't be the nearest, so a film's different bonds can give much the same products. In a silicate X may have no second Si, so that the reaction there cuts no bridge between two Si. These reactions missed our thin check against measurements: the lowest energies of reaction were about 1.1 eV (530%) too low, the measured ones lay between our lowest and typical ones, and one of three orders was wrong. In small molecules all four functionals put such tops about 0.2 eV (15%) under CCSD(T)'s, so their agreement doesn't bound the error. A typical value is also unsure by about 0.2 eV (11 to 27%), from the choice of bonds. In films with a metal, a harder search moved values by up to 0.4 eV (about half their size), and a large molecule's typical ones by far more."], "members": [{"member": "amorphous InGaZnO₄", "note": "It's over 3 bonds.", "r²SCAN+rVV10": 1.62, "r²SCAN": 1.75, "rev-vdW-DF2": 1.68, "PBE0-D3(BJ)": 1.61}, {"member": "amorphous In₂O₃", "note": "It's over 3 bonds.", "r²SCAN+rVV10": 1.75, "r²SCAN": 1.88, "rev-vdW-DF2": 1.77, "PBE0-D3(BJ)": 1.72}], "agreement": {"margin": 0.1, "all methods": {"on_each_member's_sign": {"agree": 2, "disagree": 0}, "on_each_pair's_order": {"agree": 0, "disagree": 0, "too_close_to_tell": 1}}, "r²SCAN against r²SCAN+rVV10": {"on_each_member's_sign": {"agree": 2, "disagree": 0}, "on_each_pair's_order": {"agree": 1, "disagree": 0}, "mean_difference": 0.13, "mean_absolute_difference_as_percent_of_the_mean_size": 7.7, "mean_absolute_difference_in_changes_between_members_as_percent_of_their_mean_size": 0.0}, "rev-vdW-DF2 against r²SCAN+rVV10": {"on_each_member's_sign": {"agree": 2, "disagree": 0}, "on_each_pair's_order": {"agree": 0, "disagree": 0, "too_close_to_tell": 1}, "mean_difference": 0.04, "mean_absolute_difference_as_percent_of_the_mean_size": 2.4, "mean_absolute_difference_in_changes_between_members_as_percent_of_their_mean_size": 30.8}, "PBE0-D3(BJ) against r²SCAN+rVV10": {"on_each_member's_sign": {"agree": 2, "disagree": 0}, "on_each_pair's_order": {"agree": 1, "disagree": 0}, "mean_difference": -0.02, "mean_absolute_difference_as_percent_of_the_mean_size": 1.2, "mean_absolute_difference_in_changes_between_members_as_percent_of_their_mean_size": 15.4}}}, {"quantity": "a typical energy of reaction, in eV", "methods_and_checks": ["Plane-wave PAW DFT in VASP 6.6.1, at Γ, in periodic amorphous cells with no surface, which a learned potential quenched or annealed and DFT relaxed. The learned potential PET-MAD searched the bonds, and r²SCAN+rVV10 repeated a few. The other methods are single points at its structures. A molecule H–Y splits across a bond M–X, to give M–Y and X–H. It reacts, with no second one to help it, and energies have no zero-point term. A top is a path's highest saddle, and its barrier counts from the lowest minimum found before it, inside the film. A lowest value is among the few bonds that DFT repeated, and a typical one is a mean over about three near the potential's median. Energies over the free gas include the strain of making room in a cell of fixed volume, which a surface would spare, and which can outweigh the bonds' own energies in a dense film or for a large molecule. At a metal, Y usually ends among several cations, of which M is only one and needn't be the nearest, so a film's different bonds can give much the same products. In a silicate X may have no second Si, so that the reaction there cuts no bridge between two Si. These reactions missed our thin check against measurements: the lowest energies of reaction were about 1.1 eV (530%) too low, the measured ones lay between our lowest and typical ones, and one of three orders was wrong. In small molecules all four functionals put such tops about 0.2 eV (15%) under CCSD(T)'s, so their agreement doesn't bound the error. A typical value is also unsure by about 0.2 eV (11 to 27%), from the choice of bonds. In films with a metal, a harder search moved values by up to 0.4 eV (about half their size), and a large molecule's typical ones by far more."], "members": [{"member": "amorphous InGaZnO₄", "note": "It's over 3 bonds.", "r²SCAN+rVV10": 1.18, "r²SCAN": 1.32, "rev-vdW-DF2": 1.22, "PBE0-D3(BJ)": 1.11}, {"member": "amorphous In₂O₃", "note": "It's over 3 bonds.", "r²SCAN+rVV10": 1.1, "r²SCAN": 1.23, "rev-vdW-DF2": 1.14, "PBE0-D3(BJ)": 1.0}], "agreement": {"margin": 0.1, "all methods": {"on_each_member's_sign": {"agree": 2, "disagree": 0}, "on_each_pair's_order": {"agree": 0, "disagree": 0, "too_close_to_tell": 1}}, "r²SCAN against r²SCAN+rVV10": {"on_each_member's_sign": {"agree": 2, "disagree": 0}, "on_each_pair's_order": {"agree": 0, "disagree": 0, "too_close_to_tell": 1}, "mean_difference": 0.135, "mean_absolute_difference_as_percent_of_the_mean_size": 11.8, "mean_absolute_difference_in_changes_between_members_as_percent_of_their_mean_size": null}, "rev-vdW-DF2 against r²SCAN+rVV10": {"on_each_member's_sign": {"agree": 2, "disagree": 0}, "on_each_pair's_order": {"agree": 0, "disagree": 0, "too_close_to_tell": 1}, "mean_difference": 0.04, "mean_absolute_difference_as_percent_of_the_mean_size": 3.5, "mean_absolute_difference_in_changes_between_members_as_percent_of_their_mean_size": null}, "PBE0-D3(BJ) against r²SCAN+rVV10": {"on_each_member's_sign": {"agree": 2, "disagree": 0}, "on_each_pair's_order": {"agree": 0, "disagree": 0, "too_close_to_tell": 1}, "mean_difference": -0.085, "mean_absolute_difference_as_percent_of_the_mean_size": 7.5, "mean_absolute_difference_in_changes_between_members_as_percent_of_their_mean_size": null}}}]}